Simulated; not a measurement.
{"formula": "MnCo5", "space_group": "P-62m", "property": "magnetic ground state among collinear orders", "method": {"name": "r²SCAN", "program": "dft", "known_error": "On metals of V to Ni other than oxides and halides in our tests, it told rightly whether a magnet has a net moment or is an antiferromagnet in 82 of 96, made strong magnets' net moments 14% too large on average, and gave moments to 13 of 22 that have no magnetic order. Its competing phases and elements may have used one too. Put on one zero, their energies agreed within 0.13 meV per atom in nine of ten, but about one magnetic run in fifty ended in another state."}, "notes": ["The moments are spins alone, and a site's is that within a sphere whose radius is about 0.4 of its atom's shortest bond.", "A label such as Co1 counts that element's sites, in the structure's order.", "Moments that are too large can reverse the polarisation's sign, as they do in iron.", "r²SCAN puts the magnetic metals Cr, Fe and Co too low in energy beside many of their compounds, so one that has been made can seem unstable, most of all where that element is among its competing phases.", "In our tests r²SCAN made most magnetic metals' net moments too large, a few by over half. A weak moment can be several times too large, and even a large one may not be real."], "caution": "Some of these results are doubtful; see the notes after them.", "structure": {"cell": {"a": 4.308, "c": 4.198}, "sites": [["Mn", "1a", 0, 0, 0], ["Co", "2c", "1/3", "2/3", 0], ["Co", "3g", 0.336, 0, 0.5]], "relaxed_in": "r²SCAN", "starting_structure": "a calculated one from the Alexandria database"}, "values": {"magnetic_order": "ferromagnetic", "kind_of_order_is_decided_in_this_method": true, "net_moment_μB_per_formula_unit": 12.53, "magnetisation_T": 2.16, "site_moments_μB": {"Mn": 3.39, "Co1": 1.9, "Co2": 1.98}, "spin_polarisation_at_fermi_level_percent": -60, "list_of_orders": [{"order": "parallel spins", "energy_meV_per_magnetic_atom": 0}, {"order": "Co opposed to Mn (spins opposed in none of the Co2–Co2 pairs at 2.48 Å, all of the Co1–Mn pairs at 2.49 Å and none of the Co1–Co2 pairs at 2.54 Å)", "energy_meV_per_magnetic_atom": 53}, {"order": "spins opposed in none of the Co2–Co2 pairs at 2.48 Å, all of the Co1–Mn pairs at 2.49 Å and half of the Co1–Co2 pairs at 2.54 Å", "energy_meV_per_magnetic_atom": 118}]}, "ground_state": {"method": "r²SCAN", "program": "dft", "energy_above_hull_meV_per_atom": 160}, "notes_on_the_results": {"notes": ["By their coarse meshes of k-points, the list's energies can be several meV off.", "The polarisation is averaged over about 0.1 eV, and is negative since it favours the minority spin.", "This is the lowest state found from 11 collinear starts. The list's distances and energies, per Mn or Co atom, are from rougher runs with fewer k-points, on the structure relaxed from parallel spins. With the two compared states relaxed and with the full k-points, the best other state lies 35 meV per Mn or Co atom higher. The list leaves out further states, from +131 up."]}}